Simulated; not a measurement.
{"formula": "Ti4Pd2Zn5", "space_group": "P2/m", "property": "relaxed structure and formation energy", "method": {"name": "r²SCAN", "program": "dft", "known_error": "On alloys and other crystals with few anions or none in our tests, it missed measured formation enthalpies by 0.05 eV per atom and volumes by 1.5% on average. Its competing phases and elements may have used any of our builds. Put on one zero, their energies agreed within 0.13 meV per atom in nine of ten, but about one magnetic run in fifty ended in another state."}, "notes": ["A learned potential took the relaxation's first steps, and DFT finished it. No distortion of lower symmetry was looked for, except any that an order of spins or orbitals brings, so the crystal may be unstable against one.", "The hull is built from a list of measured and predicted phases of these elements, in the same method. Most of those were relaxed by a learned potential and then loosely by DFT, which in a few left the potential's cell as it was.", "In our tests the cohesive energies of 22 transition metals missed by 0.4 eV per atom on average, and a compound carries its elements' errors in proportion.", "The states at the Fermi level are averaged over about 0.1 eV.", "A label such as Ti1 counts that element's sites, in the structure's order.", "The formation energy is relative to ω-Ti (lower in r²SCAN than its usual form), fcc Pd (ferromagnetic in r²SCAN, unlike the real metal; the moments lower that metal by about 10 meV per Pd atom) and hcp Zn.", "Our list of phases has no other structure of this formula, so none was compared.", "r²SCAN can give a metal moments that are too large, or that the real one lacks, and can choose the wrong order."], "structure": {"cell": {"a": 6.761, "b": 2.778, "c": 9.039, "beta": 93.55}, "sites": [["Ti", "2m", 0.2143, 0, 0.5453], ["Ti", "2m", 0.3534, 0, 0.1056], ["Pd", "2n", 0.4419, 0.5, 0.3558], ["Zn", "1b", 0, 0.5, 0], ["Zn", "2n", 0.0646, 0.5, 0.2869], ["Zn", "2n", 0.2889, 0.5, 0.8339]], "relaxed_in": "r²SCAN", "before_relaxation": {"source": "a calculated one from the Alexandria database", "space_group": "P2/m", "cell": {"a": 6.912, "b": 2.692, "c": 9.219, "beta": 93.82}, "sites": [["Ti", "2m", 0.2168, 0, 0.5486], ["Ti", "2m", 0.3511, 0, 0.1069], ["Pd", "2n", 0.4406, 0.5, 0.3561], ["Zn", "1b", 0, 0.5, 0], ["Zn", "2n", 0.0642, 0.5, 0.289], ["Zn", "2n", 0.2902, 0.5, 0.8336]]}}, "values": {"formation_energy_eV_per_atom": -0.316, "energy_above_hull_meV_per_atom": 97, "cohesive_energy_eV_per_atom": 3.43, "band_gap_eV": 0.0, "states_at_fermi_level_per_eV_per_atom": 0.48, "unenhanced_sommerfeld_coefficient_mJ_per_K2_per_mol_of_atoms": 1.14, "density_g_per_cm3": 7.16, "volume_Å3_per_atom": 15.41, "magnetic_order": "ferrimagnetic", "kind_of_order_is_decided_in_this_method": true, "net_moment_μB_per_formula_unit": 0.18, "dimensions_of_bonding": 3, "is_polar": false, "nearest_neighbours_Å": {"Zn–Zn": 2.54, "Pd–Zn": 2.58, "Ti–Pd": 2.69}, "neighbours": {"Ti1": "4 Pd (2 at 2.75 and 2 at 2.81 Å), 3 Ti (2 at 2.78 and 1 at 2.96 Å) and 6 Zn (4 at 2.85 and 2 at 2.97 Å)", "Ti2": "2 Pd at 2.69 Å, 3 Ti (2 at 2.78 and 1 at 2.84 Å) and 8 Zn at 2.81 to 2.97 Å", "Pd": "2 Zn at 2.58 and 2.59 Å, 3 Pd (1 at 2.68 and 2 at 2.78 Å) and 6 Ti (2 at 2.69, 2 at 2.75 and 2 at 2.81 Å)", "Zn1": "6 Zn (2 at 2.54, 2 at 2.60 and 2 at 2.78 Å) and 4 Ti at 2.88 Å", "Zn2": "4 Zn (1 at 2.57, 1 at 2.60 and 2 at 2.78 Å), 1 Pd at 2.59 Å and 6 Ti (4 at 2.85 and 2 at 2.97 Å)", "Zn3": "4 Zn (1 at 2.54, 1 at 2.57 and 2 at 2.78 Å), 1 Pd at 2.58 Å and 6 Ti (2 at 2.81, 2 at 2.83 and 2 at 2.97 Å)"}, "lowest_mixture_of_other_formulas": [{"formula": "TiPdZn", "space_group": "P6_3/mmc", "share_of_atoms": 0.545, "formation_energy_eV_per_atom": -0.524, "structure_is_by_analogy": true}, {"formula": "TiZn2", "space_group": "P6_3/mmc", "share_of_atoms": 0.273, "formation_energy_eV_per_atom": -0.29, "structure_is_from": "the Materials Project"}, {"formula": "TiZn", "space_group": "P4/mmm", "share_of_atoms": 0.182, "formation_energy_eV_per_atom": -0.263, "structure_is_by_analogy": true}], "energy_above_that_mixture_meV_per_atom": 97}, "run_times": {"relaxation_and_ground_state": ["The learned potential PET-MAD, first guess at the structure, which DFT may not use (11 atoms): 13 s on 4 vCPUs (AMD EPYC).", "r²SCAN single point, 2 runs (11 atoms): 21 s (60 k-points, spin-polarised) and 26 s (192 k-points, light settings) on 4 vCPUs (Intel Xeon).", "r²SCAN single point, 40 runs (spin-polarised): from 4 s (11 atoms, 192 k-points, light settings) to 88 s (22 atoms, 270 k-points) on 16 vCPUs, summing to 20 min.", "r²SCAN relaxation, 3 runs (spin-polarised): from 32 s (11 atoms, 216 k-points, 5 steps) to 1.7 min (22 atoms, 120 k-points, 6 steps) on 16 vCPUs (Intel Xeon), summing to 3.1 min.", "r²SCAN single point, 2 runs (22 atoms, 96 k-points, spin-polarised, light settings): 34 s to 1.7 min each on 16 vCPUs.", "r²SCAN single point with band energies (11 atoms, 520 k-points, bands at 362 k-points, spin-polarised): 42 s on 16 vCPUs (Intel Xeon).", "Together these used 7.0 vCPU-hours."]}}